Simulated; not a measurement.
{"formula": "MgCdO2", "space_group": "Cm", "property": "Seebeck coefficient against doping and temperature", "of": {"carriers": "holes"}, "method": {"name": "Boltzmann equation at a constant relaxation time, on r²SCAN's bands with spin–orbit coupling", "program": "The DFT code and BoltzTraP2 26.3.1", "known_error": "In our only tests with gaps over 1 eV in r²SCAN, on three oxides and TiCoSb, whose gaps reach 2.2 eV, it fell short of all 14 measured coefficients, typically by a third."}, "notes": ["BoltzTraP2 interpolated the bands from 259 k-points that symmetry leaves distinct, and misses further points near the edges by about 1 meV.", "Each mass is that of one parabolic band with as many holes and the same conductivity or Seebeck coefficient.", "While one sign of carrier conducts, the coefficient depends on how the relaxation time changes with energy, and not on its length. The second set of values has scattering in proportion to the density of states, which in doped crystals missed measurements by more, nearly always falling short, and sometimes had the wrong sign.", "Doping only moves the Fermi level in the static crystal's bands, which is crude at 10²¹ per cm³. Phonon drag and polarons are left out, and whether the crystal can be so doped or so heated isn't calculated.", "The remaining notes are on the crystal's structure and ground state.", "The gap of an oxide of Zn, Cd, In or tetravalent Sn in r²SCAN is often half the real one."], "caution": "Some of these results are doubtful; see the notes after them.", "values": {"net_doping_per_cm3": [1e+18, 1e+19, 1e+20, 1e+21], "seebeck_coefficient_microvolt_per_K": {"300 K": [689, 491, 294, 106], "600 K": [748, 550, 351, 154], "900 K": [785, 591, 393, 198]}, "seebeck_coefficient_with_scattering_by_density_of_states_microvolt_per_K": {"300 K": [652, 454, 262, 101], "600 K": [732, 534, 336, 144], "900 K": [547, 564, 368, 170]}, "seebeck_coefficient_by_axis_microvolt_per_K": {"best conducting": {"300 K": [692, 493, 296, 109], "600 K": [747, 549, 350, 151], "900 K": [779, 582, 383, 185]}, "second": {"300 K": [654, 456, 257, 51], "600 K": [723, 525, 327, 148], "900 K": [803, 636, 441, 293]}, "third": {"300 K": [682, 486, 293, 139], "600 K": [926, 730, 535, 359], "900 K": [934, 784, 585, 360]}}, "conductivity_over_relaxation_time_1e18_per_ohm_m_s": {"300 K": [0.013, 0.13, 1.3, 11], "600 K": [0.01, 0.1, 1.0, 9.1], "900 K": [0.0084, 0.083, 0.83, 7.6]}, "conductivity_over_relaxation_time_by_axis_1e18_per_ohm_m_s": {"best conducting": {"300 K": [0.036, 0.36, 3.6, 31], "600 K": [0.029, 0.29, 2.8, 26], "900 K": [0.023, 0.23, 2.3, 21]}, "second": {"300 K": [0.0027, 0.026, 0.25, 1.6], "600 K": [0.0015, 0.015, 0.15, 1.1], "900 K": [0.0013, 0.013, 0.13, 1.2]}, "third": {"300 K": [0.00026, 0.0026, 0.025, 0.21], "600 K": [0.00036, 0.0037, 0.037, 0.43], "900 K": [0.00079, 0.0077, 0.078, 0.87]}}, "undoped_seebeck_coefficient_microvolt_per_K": {"900 K": -668}, "undoped_seebeck_coefficient_with_scattering_by_density_of_states_microvolt_per_K": {"900 K": -778}, "undoped_seebeck_coefficient_by_axis_microvolt_per_K": {"best conducting": {"900 K": -438}, "second": {"900 K": -811}, "third": {"900 K": -820}}, "undoped_conductivity_over_relaxation_time_1e18_per_ohm_m_s": {"900 K": 0.0014}, "undoped_conductivity_over_relaxation_time_by_axis_1e18_per_ohm_m_s": {"best conducting": {"900 K": 0.0017}, "second": {"900 K": 0.0014}, "third": {"900 K": 0.0012}}, "undoped_carriers_of_each_sign_per_cm3": {"900 K": 1.4e+16}, "fermi_level_below_the_valence_band_top_eV": {"300 K": [-0.15, -0.09, -0.03, 0.06], "600 K": [-0.35, -0.23, -0.11, 0.03], "900 K": [-0.57, -0.39, -0.21, -0.01]}, "conductivity_mass_in_electron_masses": {"300 K": [2.2, 2.2, 2.2, 2.6], "600 K": [2.8, 2.8, 2.8, 3.1], "900 K": [3.4, 3.4, 3.4, 3.7]}, "seebeck_mass_in_electron_masses": {"300 K": [4.5, 4.5, 4.5, 3.9], "600 K": [3.6, 3.6, 3.5, 3.2], "900 K": [3.3, 3.3, 3.3, 3.1]}, "highest_power_factor_over_relaxation_time_1e10_W_per_m_K2_s": {"300 K": 16, "600 K": 22, "900 K": 30}, "doping_at_that_power_factor_per_cm3": {"300 K": 4e+20, "600 K": 7e+20, "900 K": 1e+21}, "seebeck_coefficient_at_that_power_factor_microvolt_per_K": {"300 K": 173, "600 K": 187, "900 K": 198}, "gap_of_these_bands_eV": 1.46}, "structure": {"cell": {"a": 11.229, "b": 3.363, "c": 5.952, "beta": 99.67}, "sites": [["Mg", "2a", 0, 0, 0], ["Mg", "2a", 0.2581, 0, 0.7583], ["Cd", "2a", 0.5074, 0, 0.5137], ["Cd", "2a", 0.7488, 0, 0.2342], ["O", "2a", 0.0811, 0, 0.7308], ["O", "2a", 0.3088, 0, 0.4593], ["O", "2a", 0.549, 0, 0.1668], ["O", "2a", 0.8222, 0, 0.9148]], "relaxed_in": "r²SCAN", "starting_structure": "a calculated one from the Alexandria database"}, "ground_state": {"method": "r²SCAN", "program": "dft", "energy_above_hull_meV_per_atom": 121, "magnetic_order": "none"}, "notes_on_the_results": {"notes": ["The bands have a gap of 1.46 eV, against a gap of 1.46 eV without spin–orbit coupling.", "Within 0.3 eV of their top, the valence bands have maxima at Γ (one valley), at Γ (one valley, 0.22 eV lower) and at the zone-boundary point k = (1, 0, 0) (one valley, 0.29 eV lower). Here k is in the reciprocal axes of the conventional cell. Valleys with a barrier of under 15 meV between them count as one.", "At 900 K and light doping, the undoped crystal's own electrons and holes shrink the second set's values, which then hang on the gap.", "The undoped values hang on the gap, and the coefficient above all on the assumption that electrons and holes have the same relaxation time. At 900 K they hold only for a perfect crystal, since a real one's defects can outnumber so few carriers. At 900 K the coefficient can be tens of μV/K off, since the sums count no state over 18 kT from the Fermi level. At 300 and 600 K the gap is too wide for the sums to give them.", "The values without an axis are for grains of all orientations side by side. In so low a symmetry the axes are the conductivity's principal ones, which are found anew at each doping and temperature. It can conduct under 5% as well along the second and along the third as it does at best, so the coefficient there is of little use, and a few carriers of the other sign can set it.", "The highest power factor is sought among the dopings of 10¹⁷ to 10²¹ per cm³ that give the coefficient the carriers' own sign, and leave the Fermi level within 0.5 eV of the gap. At 900 K it is still rising at one of those limits.", "The remaining notes are on the crystal's structure and ground state.", "Another structure of this formula, one from OQMD in space group R-3m, lies 62 meV per atom below the crystal."]}, "run_times": {"this_property": ["r²SCAN+SOC single point with band energies, 3 runs (8 atoms, 80 k-points): from 11 s (bands at 42 k-points) to 14 s (bands at 112 k-points) on 16 vCPUs, summing to 37 s.", "BoltzTraP2, band interpolation and Boltzmann transport (8 atoms, 14 bands, 259 irreducible k-points): 12 s on 4 vCPUs (AMD EPYC).", "BoltzTraP2, band interpolation and search for valleys (8 atoms, 14 bands, 259 irreducible k-points): 5 s on 4 vCPUs (AMD EPYC).", "Together these used 11 vCPU-minutes."]}}